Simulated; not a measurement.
{"material": "amorphous Al₃₈Y₂₃Si₂₁B₁₈ oxide", "family": "silicate glasses and oxynitrides", "design": {"base": "Al", "second": "Si", "second_percent": 21, "third": "Y", "third_percent": 23, "fourth": "B", "fourth_percent": 18, "nitrogen": 0}, "nominal_atomic_percent": {"Al": 14.59, "B": 6.91, "O": 61.61, "Si": 8.06, "Y": 8.83}, "method": "One cell of this glass, which learned potentials quenched from the melt and DFT then relaxed. One cell's values scatter about the glass's. Springs kept the hot anions from pairing. So fast a quench leaves more disorder than a real glass has, and the composition may really crystallise or unmix. VASP then calculated the cells in r²SCAN+rVV10 at one k-point, without spin. A cell counts as relaxed if no force is over 0.15 eV/Å. A learned potential proposes how the ions follow a strain or a field, and directions in which it slides are pinned. That can leave one cell's modulus a fifth too high. The moduli are Voigt's averages, an upper bound. Neighbours are counted within 1.32 times the cation's usual distance to its three nearest anions, and their means are over the cations. The mean bond length averages each kind of bond's median. The formation energy is from the elements' crystals and molecules, whose runs had their own cutoff and k-meshes, with no correction. The electrons' responses are plain r²SCAN's. The spectrum is of independent electrons on a finer mesh, with the empty bands raised by HSE06's shift. Tauc's line is fitted where α is 30,000 to 200,000 per cm, and no gap is given where it ends well below the cells' lowest transitions. The index is at 633 nm, from ε∞ in a finite field, with that spectrum's dispersion.", "check_against_measurements": {"summary": "Against measurements on dense films and bulk glasses of oxides and oxynitrides, this method's mean error, and its root-mean-square error in a change, were: density 1% low and 5% (45 cases); Young's modulus 18% low and 21% (29 cases); index 1% high and 3% (34 cases); dielectric constant κ 3% low and 37% (76 cases); Tauc gap 13% low and 23% (31 cases, and 1 with no value). Over amorphous materials of all sorts, they were 1% high and 2% for 50 bond lengths, and 1% high and 13% for 53 coordination numbers. No formation energy or thermal conductivity was compared.", "properties": {"density": {"bar": "met", "least_change_taken_as_resolved": "12%"}, "Young's modulus": {"bar": "missed, with an error in a change of 21% (23% among films), against a bar of 11% and 64% for predicting no change", "least_change_taken_as_resolved": "26%"}, "refractive index": {"bar": "missed, with an error in a change of 4.1% among films, against a bar of 3.5% and 19% for predicting no change", "least_change_taken_as_resolved": "7%"}, "dielectric constant κ": {"bar": "missed, with an error in a change of 37% (45% among films), against a bar of 15% and 90% for predicting no change", "least_change_taken_as_resolved": "45%"}, "Tauc gap": {"bar": "missed, with an error in a change of 23%, against a bar of 9% and 39% for predicting no change", "least_change_taken_as_resolved": "26%"}, "mean bond length": {"bar": "missed, with an error in a change of 2.7% among films, against a bar of 2% and 22% for predicting no change", "least_change_taken_as_resolved": "4%"}, "mean coordination number": {"bar": "missed, with an error in a change of 13% (15% among films), against a bar of 10% and 69% for predicting no change", "least_change_taken_as_resolved": "17%"}}}, "atoms_in_the_cell": {"Al": 15, "B": 7, "O": 61, "Si": 8, "Y": 8}, "density_g_per_cm3": 3.333, "youngs_modulus_gpa": 98.277, "mean_coordination": 4.658, "mean_bond_length_angstrom": 1.892, "formation_energy_ev_per_atom": -3.19, "bulk_modulus_gpa": 89.974, "shear_modulus_gpa": 37.284, "failures": [], "structure_from_the_learned_potential": {"cubic_cell_side_angstrom": 10.624, "positions_angstrom": {"Al": [[6.982, 2.314, 3.295], [10.457, 3.16, 1.058], [7.415, 3.325, 0.851], [6.904, 6.245, 6.822], [1.655, 9.807, 9.06], [4.092, 0.947, 10.331], [7.223, 9.401, 6.09], [0.572, 7.204, 0.065], [1.594, 1.549, 5.265], [9.938, 6.251, 2.975], [8.392, 5.862, 0.696], [8.957, 0.549, 1.009], [6.752, 9.849, 0.225], [4.779, 8.55, 6.729], [3.641, 3.014, 7.583]], "B": [[4.936, 7.914, 2.62], [2.158, 9.308, 6.143], [6.171, 7.897, 9.031], [3.975, 4.675, 9.657], [0.986, 10.606, 1.774], [6.247, 2.72, 6.003], [4.298, 5.618, 6.32]], "O": [[8.293, 10.429, 10.094], [3.002, 9.995, 10.295], [2.12, 8.964, 7.613], [1.493, 8.186, 5.519], [0.087, 2.504, 5.196], [8.227, 6.22, 2.431], [8.179, 5.742, 5.637], [3.554, 9.543, 5.807], [1.257, 10.515, 5.785], [3.72, 1.941, 9.004], [3.909, 6.937, 6.508], [7.56, 9.863, 1.802], [9.032, 4.179, 0.829], [2.4, 7.474, 0.436], [0.526, 6.506, 1.76], [9.901, 7.267, 4.416], [6.381, 7.869, 6.055], [5.7, 0.309, 10.052], [6.945, 2.888, 9.768], [7.848, 1.791, 1.683], [2.698, 1.265, 3.841], [6.223, 0.629, 3.631], [7.507, 4.725, 7.885], [7.473, 2.319, 6.394], [9.998, 1.808, 10.619], [9.708, 7.637, 6.915], [5.872, 2.917, 4.692], [1.843, 9.532, 1.994], [8.017, 9.607, 4.49], [5.043, 8.357, 8.482], [5.843, 10.329, 6.61], [10.421, 2.437, 2.598], [9.162, 1.827, 8.121], [0.365, 3.379, 8.669], [2.812, 2.04, 6.36], [10.434, 4.773, 3.748], [10.28, 10.383, 1.846], [0.957, 6.022, 9.244], [1.173, 4.104, 0.428], [0.049, 5.337, 6.394], [0.431, 8.757, 9.764], [8.393, 3.171, 4.133], [1.557, 1.204, 1.47], [8.464, 9.896, 7.189], [6.937, 5.223, 10.577], [9.388, 6.961, 10.47], [6.665, 8.237, 10.272], [4.362, 8.74, 1.664], [0.9, 0.7, 8.741], [7.126, 7.151, 8.347], [4.072, 1.456, 1.404], [6.45, 3.748, 2.291], [5.283, 2.475, 6.953], [4.633, 6.605, 2.853], [5.947, 8.513, 3.359], [5.606, 5.373, 5.923], [5.065, 4.582, 8.801], [3.965, 5.064, 0.265], [2.715, 3.499, 2.554], [2.806, 4.297, 8.928], [3.373, 4.672, 6.573]], "Si": [[10.455, 1.808, 9.048], [6.926, 9.822, 3.283], [9.993, 3.239, 3.878], [2.91, 8.909, 0.937], [1.279, 4.462, 9.495], [6.642, 4.401, 9.209], [9.653, 6.438, 5.808], [2.815, 1.92, 2.308]], "Y": [[6.506, 5.369, 3.703], [10.154, 9.284, 5.412], [7.031, 1.032, 8.269], [1.794, 6.673, 7.103], [4.462, 0.916, 5.299], [8.962, 8.513, 8.972], [2.674, 5.495, 1.868], [9.206, 3.558, 6.779]]}}, "structure_relaxed_by_dft": {"cubic_cell_side_angstrom": 10.602, "positions_angstrom": {"Al": [[6.956, 2.308, 3.287], [10.435, 3.153, 1.062], [7.387, 3.322, 0.848], [6.898, 6.225, 6.807], [1.665, 9.793, 9.037], [4.085, 0.958, 10.309], [7.203, 9.378, 6.076], [0.57, 7.201, 0.073], [1.582, 1.546, 5.25], [9.915, 6.253, 2.973], [8.368, 5.855, 0.699], [8.934, 0.55, 0.996], [6.732, 9.828, 0.222], [4.762, 8.52, 6.712], [3.62, 3.01, 7.561]], "B": [[4.936, 7.9, 2.618], [2.16, 9.28, 6.112], [6.147, 7.862, 9.022], [3.962, 4.685, 9.63], [0.989, 10.598, 1.761], [6.222, 2.716, 5.996], [4.29, 5.585, 6.299]], "O": [[8.269, 10.412, 10.062], [3.005, 9.987, 10.27], [2.125, 8.953, 7.59], [1.489, 8.148, 5.502], [0.08, 2.502, 5.191], [8.206, 6.213, 2.432], [8.176, 5.724, 5.631], [3.556, 9.505, 5.769], [1.254, 10.487, 5.753], [3.69, 1.98, 9.011], [3.899, 6.904, 6.5], [7.554, 9.839, 1.792], [9.01, 4.172, 0.83], [2.403, 7.464, 0.427], [0.527, 6.506, 1.762], [9.875, 7.262, 4.415], [6.372, 7.842, 6.042], [5.682, 0.302, 10.016], [6.918, 2.882, 9.746], [7.83, 1.789, 1.678], [2.689, 1.261, 3.827], [6.212, 0.625, 3.621], [7.504, 4.706, 7.866], [7.453, 2.314, 6.379], [9.97, 1.811, 10.594], [9.719, 7.599, 6.929], [5.839, 2.899, 4.683], [1.854, 9.528, 1.988], [8.01, 9.594, 4.485], [5.017, 8.317, 8.467], [5.826, 10.3, 6.604], [10.407, 2.427, 2.599], [9.151, 1.806, 8.09], [0.358, 3.378, 8.651], [2.798, 2.019, 6.353], [10.394, 4.771, 3.744], [10.261, 10.374, 1.831], [0.938, 6.02, 9.24], [1.177, 4.085, 0.433], [0.073, 5.313, 6.382], [0.437, 8.752, 9.749], [8.365, 3.154, 4.125], [1.564, 1.22, 1.45], [8.449, 9.858, 7.172], [6.919, 5.211, 10.557], [9.367, 6.954, 10.459], [6.644, 8.21, 10.263], [4.366, 8.734, 1.665], [0.919, 0.709, 8.725], [7.109, 7.119, 8.335], [4.083, 1.458, 1.405], [6.427, 3.744, 2.287], [5.266, 2.472, 6.958], [4.634, 6.589, 2.847], [5.948, 8.492, 3.362], [5.604, 5.347, 5.911], [5.056, 4.606, 8.77], [3.947, 5.053, 0.268], [2.725, 3.504, 2.571], [2.791, 4.325, 8.888], [3.365, 4.632, 6.527]], "Si": [[10.438, 1.805, 9.028], [6.924, 9.8, 3.274], [9.965, 3.232, 3.872], [2.917, 8.899, 0.931], [1.27, 4.461, 9.482], [6.626, 4.397, 9.184], [9.651, 6.416, 5.801], [2.819, 1.925, 2.301]], "Y": [[6.489, 5.363, 3.697], [10.127, 9.268, 5.427], [7.025, 1.028, 8.246], [1.779, 6.669, 7.11], [4.448, 0.907, 5.277], [8.948, 8.487, 8.953], [2.674, 5.498, 1.891], [9.19, 3.544, 6.761]]}}, "run_times": ["melt and quench on the learned potential PET-MAD-S 1.6 (with VASP's single points, to correct its pressure), 6 runs (99 atoms): 2,499 to 7,925 s each on 4 vCPUs (AMD EPYC, Intel Xeon).", "r²SCAN+rVV10 relaxation in VASP, 6 runs (99 atoms): 199 to 1,339 s each on 16 vCPUs (AMD EPYC, Intel Xeon).", "r²SCAN response to a field in VASP, 4 runs (99 atoms): 855 to 1,438 s each on 16 vCPUs (AMD EPYC, Intel Xeon).", "r²SCAN+rVV10 force constants in VASP, 4 runs (99 atoms): 439 to 877 s each on 16 vCPUs (AMD EPYC, Intel Xeon).", "r²SCAN+rVV10 elastic constants in VASP, 6 runs (99 atoms): 618 to 1,548 s each on 16 vCPUs (AMD EPYC, Intel Xeon).", "HSE06 levels in VASP, 4 runs (99 atoms): 167 to 265 s each on 16 vCPUs (AMD EPYC).", "r²SCAN optical spectrum in VASP, 4 runs (99 atoms): 470 to 594 s each on 16 vCPUs (AMD EPYC, Intel Xeon)."]}